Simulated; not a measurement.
{"formula": "Li2AgIn", "space_group": "F-43m", "property": "relaxed structure and formation energy", "method": {"name": "r²SCAN", "program": "dft", "known_error": "On alloys and other crystals with few anions or none in our tests, it missed measured formation enthalpies by 0.05 eV per atom and volumes by 1.5% on average. Its competing phases and elements may have used one too. Put on one zero, their energies agreed within 0.13 meV per atom in nine of ten, but about one magnetic run in fifty ended in another state."}, "notes": ["A learned potential took the relaxation's first steps, and DFT finished it. No distortion of lower symmetry was looked for, except any that an order of spins or orbitals brings, so the crystal may be unstable against one.", "The hull is built from a list of measured and predicted phases of these elements, in the same method. Most of those were relaxed by a learned potential and then loosely by DFT, which in a few left the potential's cell as it was.", "In our tests the cohesive energies of 22 transition metals missed by 0.4 eV per atom on average, and a compound carries its elements' errors in proportion.", "The states at the Fermi level are averaged over about 0.1 eV.", "A label such as Li1 counts that element's sites, in the structure's order.", "The formation energy is relative to bcc Li, fcc Ag and tetragonal In.", "Our list of phases has no other structure of this formula, so none was compared."], "values": {"formation_energy_eV_per_atom": -0.313, "energy_above_hull_meV_per_atom": 0, "cohesive_energy_eV_per_atom": 2.42, "band_gap_eV": 0.0, "states_at_fermi_level_per_eV_per_atom": 0.31, "unenhanced_sommerfeld_coefficient_mJ_per_K2_per_mol_of_atoms": 0.72, "density_g_per_cm3": 5.61, "volume_Å3_per_atom": 17.51, "magnetic_order": "none", "dimensions_of_bonding": 3, "is_polar": false, "nearest_neighbours_Å": {"Li–Ag": 2.83, "Li–In": 2.83, "Li–Li": 2.83}, "neighbours": {"Li1": "4 Li at 2.83 Å, 4 In at 2.83 Å and 6 Ag at 3.27 Å", "Li2": "4 Ag at 2.83 Å, 4 Li at 2.83 Å and 6 In at 3.27 Å", "Ag": "10 Li (4 at 2.83 and 6 at 3.27 Å) and 4 In at 2.83 Å", "In": "10 Li (4 at 2.83 and 6 at 3.27 Å) and 4 Ag at 2.83 Å"}, "lowest_mixture_of_other_formulas": [{"formula": "Li5Ag2In3", "space_group": "I-4", "share_of_atoms": 0.833, "formation_energy_eV_per_atom": -0.336, "structure_is_from": "our own calculations"}, {"formula": "LiAg", "space_group": "I4_1/amd", "share_of_atoms": 0.167, "formation_energy_eV_per_atom": -0.17, "structure_is_from": "Alexandria"}], "energy_above_that_mixture_meV_per_atom": -5}, "measured": ["Measured at an unlisted temperature: a = 6.572 Å (Zeitschrift für Metallkunde 59, 47, 1968; COD 1509395). The relaxed volume is 1.3% smaller.", "Measured: volume 17.74 Å³/atom (diffraction)."], "structure": {"cell": {"a": 6.543}, "sites": [["Li", "4a", 0, 0, 0], ["Li", "4c", 0.25, 0.25, 0.25], ["Ag", "4b", 0.5, 0.5, 0.5], ["In", "4d", 0.75, 0.75, 0.75]], "relaxed_in": "r²SCAN", "before_relaxation": {"source": "a measured one from the Crystallography Open Database", "space_group": "F-43m", "cell": {"a": 6.572}, "sites": [["Li", "4a", 0, 0, 0], ["Li", "4c", 0.25, 0.25, 0.25], ["Ag", "4b", 0.5, 0.5, 0.5], ["In", "4d", 0.75, 0.75, 0.75]]}}, "notes_on_the_results": {"notes": ["The relaxed crystal is itself among the listed phases, one from the Materials Project, and the Materials Project or the COD lists a sample in its space group.", "No moments survive from a start with parallel spins."]}, "run_times": {"relaxation_and_ground_state": ["r²SCAN single point, 3 runs (4 atoms): from 3 s (8×8×8 k-mesh, light settings) to 7 s (8×8×8 k-mesh, spin-polarised, light settings) on 4 vCPUs (Intel Xeon), summing to 16 s.", "r²SCAN relaxation, 2 runs (4 atoms): 8 s (8×8×8 k-mesh, 5 steps) and 15 s (15×15×15 k-mesh, 4 steps) on 4 vCPUs (Intel Xeon).", "r²SCAN single point with band energies (4 atoms, 9×9×9 k-mesh, bands at 108 k-points): 7 s on 4 vCPUs (Intel Xeon 6975P-C).", "Together these used 3.1 vCPU-minutes."]}}